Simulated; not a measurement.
{"title": "Co-reactant's ligand exchange, on α-cristobalite SiO₂(101) with 4.9 single silanols per nm²: first HfI₄ binds at O–H and loses I as HI; and in this step H₂O replaces the grafted group's I with OH, releasing HI, helped by one H₂O from the gas, which passes the proton on", "sort": "co-reactant's ligand exchange", "process": "Steps of this sort occur in a co-reactant's half-cycle of atomic layer deposition. These molecules and this surface are one of many combinations that were calculated for comparison, and need not be a working process.", "equation": "O–HfI₃* + H₂O + H₂O → O–HfI₂(OH)* + HI + H₂O", "notation": "A star marks what is bound to the surface. The atoms before a grafted atom count the surface's hydrogens that its ligands have taken, and it may be bonded to more. Energies from the gas include the helping molecule's own adsorption.", "surface": "α-cristobalite SiO₂(101) with 4.9 single silanols per nm², carrying the product of O–H* + HfI₄ → O–HfI₃* + HI. Its Hf atom is bonded to one O and one OH of the face's own", "molecules": ["HfI₄, hafnium tetraiodide", "H₂O, water", "HI, hydrogen iodide"], "series": [{"series": "on α-cristobalite SiO₂(101) with 4.9 single silanols per nm²: first MI₄ binds at O–H and loses I as HI; and in this step H₂O replaces the grafted group's I with OH, releasing HI, helped by one H₂O from the gas, which passes the proton on", "what_changes": "the central atom M", "here": "Hf"}, {"series": "on α-cristobalite SiO₂(101) with 4.9 single silanols per nm²: first HfL₄ binds at O–H and loses L as HL; and in this step H₂O replaces the grafted group's L with OH, releasing HL, helped by one H₂O from the gas, which passes the proton on", "what_changes": "the ligand L", "here": "I"}, {"series": "on α-cristobalite SiO₂(101) with 4.9 single silanols per nm²: first HfI₄ binds at O–H and loses I as HI; and in this step H₂O replaces the grafted group's I with OH, releasing HI, with or without a helper, whose own adsorption counts in energies from the gas", "what_changes": "the helping molecule", "here": "one H₂O from the gas, which passes the proton on"}], "method": {"slab": "The slab was cut from the bulk crystal, with two sheets of tetrahedra. Its lowest layers are held at the bulk's places, and their cut bonds are capped with H. Its top was annealed with the learned potential PET-MAD-S 1.6, and r²SCAN+rVV10 then chose among several forms. The cell has r²SCAN+rVV10's own lattice constants. For this record DFT relaxed all but the 40 held atoms of the slab's 115 (HfSi₃₂H₁₅O₆₄I₃), in a periodic cell of 12.86 by 12.86 Å at 99° (1.63 nm²) that is 27.5 Å high.", "dft": "Plane-wave PAW DFT in our DFT code, with a cutoff of 540 eV (around which the plane waves fade out), the Γ point alone, Gaussian smearing of 0.01 eV and a dipole correction. Each gas is one molecule in a box, at the same cutoff. Structures were converged on r²SCAN+rVV10's own forces, to 0.03 eV/Å unless a doubt says otherwise, by our optimiser, in which a learned potential only chooses the next point. Each energy is then a single point with a search for lower electronic states, magnetic ones included. The values in HSE06-D3(BJ), rev-vdW-DF2, RPBE and ωB97M-V are such single points on r²SCAN+rVV10's structures, and not those methods' own minima or saddles. RPBE has no dispersion term, so can put a state that dispersion binds, as it does a large adsorbed molecule, far too high.", "search": "Paths were searched with the potential PET-MAD (PET-MAD-S 1.6, learned from r²SCAN without spin), with D3(BJ) added. From 3 choices of reacting atoms it relaxed 224 poses with the bonds half made, tried to climb from 44 of them to saddles, and drove the bonds from 20 other starts, and found 18 paths, repeats included. A second learned potential made 164 further searches for saddles and relaxed 200 poses of the adsorbed gas. The path that is given began as the second potential's proposal. 6 of the lowest paths were then tried in DFT. The record gives one that runs downhill from the gas if there is one, and otherwise the lowest, preferring those without side reactions. Each saddle has a negative curvature in DFT, and was followed down on both sides. A lower path, or another reaction altogether, may exist. Any barrier between the gas and the path's start wasn't searched for in DFT.", "zero_point_terms": "They are harmonic, from the vibrations of 13 atoms at and around the reacting bonds, with all the others held. Each is for r²SCAN+rVV10's own states, and needn't suit a method whose value is between others.", "warnings": "The optimiser's points go through the program's interface for dynamics, which can warn of a trajectory's energy whenever the search jumps to an unrelated structure. A real change of electronic state at a given structure shows against its single point, and is then listed as a doubt."}, "known_errors": ["This sort of step missed our check against measurements. Against 4 measured apparent activation energies, of silanes with silica's OH and of water with Al–CH₃, with zero-point terms added, r²SCAN+rVV10 was off by 0.27 eV on average (31% of their mean size), and too low in 2. On the same structures the error was 0.26 eV (30%) in HSE06-D3(BJ), 0.28 eV (33%) in rev-vdW-DF2, 0.48 eV (56%) in RPBE. Of 5 differences over 0.3 eV between those cases, r²SCAN+rVV10 had the right sign in 3, and was off by 0.45 eV (55%) on average. One reference was measured in supercritical CO₂, and one is our slope through two measured rates. No barrier of a metal precursor, or on a nitride, was checked. As a rough test of energies, one molecule's ligand exchanges in r²SCAN+rVV10 released this share of a whole cycle's measured heat, which includes the film's condensation: 72% for Al₂O₃.", "In 97 random steps of this kind, searched with one potential, a second search with twice the tries found a path more than 0.1 eV lower, or one with no barrier, in 16, where barriers averaged 0.9 eV. Three slower ones hadn't ended, and neither search can find a mechanism that wasn't among its routes.", "On our structures, mostly of non-metals, VASP's single points repeated 133 of r²SCAN+rVV10's barriers to 0.008 eV on average (1% of their mean size), and 159 reaction energies to 0.012 eV (1%). A finer k-mesh moved such values by under 0.01 eV on average (under 1%), and by 0.17 eV at most.", "Energies are electronic ones, extrapolated to no smearing, with no zero-point, thermal or entropy terms and no spin–orbit coupling. They hold for this slab and coverage, and the slab's size wasn't varied for this case."], "doubts": ["Some of these results are doubtful; see the notes after them."], "reacting_bonds": {"site_and_mechanism": "at the grafted Hf, with H₂O passing the proton on", "bonds_to_form": ["H117–O119", "H120–I113", "Hf112–O116"], "bonds_to_break": ["O119–H120", "O116–H117"], "bonds_free_to_break_or_stay": ["Hf112–I113"]}, "outcome": "One saddle was found on the path. After that the atoms had to be dragged into the product's bonding, and fell out of it when they were let go, so the path's end is no minimum. The path's largest rise is from the adsorbed complex to the products apart.", "values": [{"quantity": "barrier, for a part of the step", "definition": "The energy of the saddle less that of the adsorbed complex. The path itself starts 0.35 eV above the latter, and no barrier between those two was calculated.", "eV": null}, {"quantity": "saddle's energy from the gas, for a part of the step", "definition": "The energy of the saddle less that of the reactants apart. It's negative where the saddle lies below the gas's level.", "eV": null}, {"quantity": "largest rise", "definition": "Each method's own largest rise from one state to a later one, between the reactants and the products, among the states that it calculated. In r²SCAN+rVV10 it's from the adsorbed complex to the products apart. In RPBE it would be the barrier, and is left out.", "eV": {"r²SCAN+rVV10": 1.9, "HSE06-D3(BJ)": 1.98, "rev-vdW-DF2": 1.67, "RPBE": null, "ωB97M-V": 1.84}, "agreement": "The slab's 4 methods with dispersion span 0.31 eV, or 16% of r²SCAN+rVV10's value.", "zero_point_term_to_add_eV": {"r²SCAN+rVV10": -0.32}}, {"quantity": "adsorption energy", "definition": "The energy of the adsorbed complex less that of the reactants apart. It's negative where the gas binds, before it reacts. Only places near the reacting sites were searched.", "eV": {"r²SCAN+rVV10": -1.85, "HSE06-D3(BJ)": -1.74, "rev-vdW-DF2": -1.64, "RPBE": -0.73, "ωB97M-V": -1.77}, "agreement": "The slab's 4 methods with dispersion agree on the sign, and span 0.21 eV, or 11% of r²SCAN+rVV10's value. RPBE, without dispersion, has the same sign as r²SCAN+rVV10.", "zero_point_term_to_add_eV": {"r²SCAN+rVV10": 0.24}}, {"quantity": "reaction energy", "definition": "The energy of the products apart less that of the reactants apart. It's negative where the step releases energy. The surface after was relaxed from this path's end, and may not be in its lowest form.", "eV": {"r²SCAN+rVV10": 0.05, "HSE06-D3(BJ)": 0.24, "rev-vdW-DF2": 0.03, "RPBE": -0.04, "ωB97M-V": 0.07}, "agreement": "The slab's 4 methods with dispersion agree on the sign, and span 0.21 eV. RPBE, without dispersion, has the opposite sign to r²SCAN+rVV10.", "zero_point_term_to_add_eV": {"r²SCAN+rVV10": -0.08}}], "notes": ["Where two minima follow each other on the path, the saddle between them wasn't located. They can differ in conformation or in bonding.", "A separate search over sites and conformers found no product of this equation alone that lies more than 0.05 eV below this path's.", "No rate is given, since the barrier or the vibrations that were calculated don't support one."], "states": {"about": "All of these are r²SCAN+rVV10's, unless a key names another method. An atom's number is its place in the cell, and a bonded neighbour is any atom within about 1.3 times the sum of the covalent radii, which at a saddle can be a mere contact. Energies count from the surface before the step, with any arriving gas far away. An imaginary wavenumber is from DFT's curvature along a direction that the optimiser's model gave, so its size is a lower limit. Stiff vibrations are the harmonic ones above 1300 cm⁻¹, of the atoms around the reacting bonds alone. A slab's gap and edges are those of the whole thin slab at its k-points, surface states and underside included, so they aren't the material's own. Where a molecule has no bound empty level, its LUMO is a state of its box. The dipole is the whole cell's, and is positive where its positive end is on top.", "in_order": [{"state": "the surface before the step", "is": "a minimum", "lengths_Å": {"Hf112–I113": 2.73}, "stiff_vibrations_per_cm": [3524], "bonded_neighbours_Å": {"Hf112": "O98 1.91, O105 2.35, I115 2.71, I113 2.73, I114 2.77", "I113": "Hf112 2.73"}, "bader_charges_e": {"Hf112": 2.32, "I113": -0.54}, "gap_eV": {"r²SCAN+rVV10": 3.45, "HSE06-D3(BJ)": 4.15}, "band_edges_from_the_vacuum_eV": {"r²SCAN+rVV10": {"highest_filled": -6.84, "lowest_empty": -3.39}, "HSE06-D3(BJ)": {"highest_filled": -7.24, "lowest_empty": -3.09}}, "dipole_e_Å": -0.42}, {"state": "the first arriving gas", "is": "a molecule of H₂O", "lengths_Å": {"O116–H117": 0.96}, "stiff_vibrations_per_cm": [1642, 3811, 3913], "bonded_neighbours_Å": {"O116": "H117 0.96, H118 0.96", "H117": "O116 0.96"}, "bader_charges_e": {"O116": -1.13, "H117": 0.57}, "homo_lumo_gap_eV": {"r²SCAN+rVV10": 7.22, "HSE06-D3(BJ)": 7.97}}, {"state": "the second arriving gas", "is": "a molecule of H₂O", "lengths_Å": {"O119–H120": 0.96}, "stiff_vibrations_per_cm": [1642, 3811, 3913], "bonded_neighbours_Å": {"O119": "H120 0.96, H121 0.96", "H120": "O119 0.96"}, "bader_charges_e": {"O119": -1.13, "H120": 0.57}, "homo_lumo_gap_eV": {"r²SCAN+rVV10": 7.22, "HSE06-D3(BJ)": 7.97}}, {"state": "the adsorbed complex", "is": "a minimum off the path, the lowest that was found with the gas whole, which may lie at another site", "energy_eV": -1.85, "lengths_Å": {"H117–O119": 1.87, "O119–H120": 0.99, "O116–H117": 0.98, "O116–Hf112": 2.27, "O119–H102": 1.63}, "stiff_vibrations_per_cm": [1306, 1626, 1677, 2957, 3357, 3492, 3702, 3739], "bonded_neighbours_Å": {"H102": "O105 1.00", "Hf112": "O98 1.93, O116 2.27, O105 2.33, I115 2.73, I113 2.83, I114 2.90", "O116": "H118 0.97, H117 0.98, Hf112 2.27", "H117": "O116 0.98", "O119": "H121 0.97, H120 0.99", "H120": "O119 0.99"}, "bader_charges_e": {"H102": 0.66, "Hf112": 2.41, "O116": -1.25, "H117": 0.65, "O119": -1.24, "H120": 0.65, "sum over the atoms from the gas": 0.05}, "gap_eV": {"r²SCAN+rVV10": 3.26, "HSE06-D3(BJ)": 3.97}, "dipole_e_Å": -0.25}, {"state": "the path's start", "is": "a minimum", "energy_eV": -1.5, "lengths_Å": {"H117–O119": 1.59, "H120–I113": 2.96, "Hf112–O116": 2.24, "O119–H120": 0.97, "O116–H117": 1.01, "Hf112–I113": 2.86}}, {"state": "the saddle", "is": "a saddle", "energy_eV": -0.83, "lengths_Å": {"H117–O119": 1.28, "H120–I113": 2.33, "Hf112–O116": 2.08, "O119–H120": 1.01, "O116–H117": 1.14, "Hf112–I113": 4.29}, "angles_deg": {"H120–O119–H117": 98, "O116–H117–O119": 176, "O119–H120–I113": 154, "Hf112–I113–H120": 70, "H117–O116–Hf112": 126, "I113–Hf112–O116": 58}, "imaginary_wavenumber_per_cm": 29, "stiff_vibrations_per_cm": [1302, 1397, 1612, 1684, 3025, 3189, 3747, 3803], "bonded_neighbours_Å": {"Hf112": "O98 1.92, O116 2.08, O105 2.26, I115 2.72, I114 2.73", "I113": "none", "O116": "H118 0.96, H117 1.14, Hf112 2.08", "H117": "O116 1.14", "O119": "H121 0.97, H120 1.01", "H120": "O119 1.01"}, "bader_charges_e": {"Hf112": 2.46, "I113": -0.69, "O116": -1.27, "H117": 0.66, "O119": -1.18, "H120": 0.59}, "gap_eV": {"r²SCAN+rVV10": 2.53, "HSE06-D3(BJ)": 3.23}, "dipole_e_Å": 0.06}, {"state": "intermediate 1", "is": "a minimum", "energy_eV": -0.99, "lengths_Å": {"H117–O119": 1.07, "H120–I113": 2.18, "Hf112–O116": 2.01, "O119–H120": 1.04, "O116–H117": 1.39, "Hf112–I113": 5.71}}, {"state": "the path's end", "is": "no minimum, but the point to which the atoms were dragged", "energy_eV": -0.82, "lengths_Å": {"H117–O119": 0.99, "H120–I113": 1.85, "Hf112–O116": 1.96, "O119–H120": 1.3, "O116–H117": 1.79, "Hf112–I113": 5.68}}, {"state": "the surface after the step", "is": "a minimum", "lengths_Å": {"Hf112–O116": 1.97}, "stiff_vibrations_per_cm": [3534, 3835], "bonded_neighbours_Å": {"Hf112": "O98 1.92, O116 1.97, O105 2.31, I115 2.72, I114 2.79", "O116": "H118 0.96, Hf112 1.97"}, "bader_charges_e": {"Hf112": 2.47, "O116": -1.25}, "gap_eV": {"r²SCAN+rVV10": 3.89, "HSE06-D3(BJ)": 4.63}, "band_edges_from_the_vacuum_eV": {"r²SCAN+rVV10": {"highest_filled": -6.77, "lowest_empty": -2.87}, "HSE06-D3(BJ)": {"highest_filled": -7.18, "lowest_empty": -2.55}}, "dipole_e_Å": -0.27}, {"state": "the first leaving gas", "is": "a molecule of HI", "lengths_Å": {"H120–I113": 1.61}, "stiff_vibrations_per_cm": [2320], "bonded_neighbours_Å": {"I113": "H120 1.61", "H120": "I113 1.61"}, "bader_charges_e": {"I113": 0.06, "H120": -0.06}, "homo_lumo_gap_eV": {"r²SCAN+rVV10": 5.62, "HSE06-D3(BJ)": 6.2}}, {"state": "the second leaving gas", "is": "a molecule of H₂O", "lengths_Å": {"H117–O119": 0.96}, "stiff_vibrations_per_cm": [1642, 3810, 3913], "bonded_neighbours_Å": {"H117": "O119 0.96", "O119": "H121 0.96, H117 0.96"}, "bader_charges_e": {"H117": 0.57, "O119": -1.13}, "homo_lumo_gap_eV": {"r²SCAN+rVV10": 7.22, "HSE06-D3(BJ)": 7.97}}]}, "structures": {"about": "Positions in Å of the reacting groups and the atoms that hold them, with the vacuum along +z. The slab is periodic in its plane, so two bonded atoms may be printed a cell apart. The minima and saddles are r²SCAN+rVV10's.", "the path's start": "O98 1.69 11.29 13.82; O105 4.65 11.26 14.07; Hf112 2.78 11.43 15.41; I113 2.53 8.62 15.85; I114 3.85 14.08 15.65; I115 0.76 12.02 17.19; O116 4.33 11.09 16.98; H117 4.01 10.63 17.83; H118 4.81 11.89 17.23; O119 3.26 9.98 19.07; H120 3.03 9.11 18.72; H121 2.42 10.46 19.06", "the saddle": "O98 1.75 11.13 13.88; O105 4.71 11.21 14.00; Hf112 2.93 11.36 15.39; I113 2.56 7.10 15.73; I114 3.75 13.92 15.88; I115 1.12 11.05 17.40; O116 4.33 10.23 16.44; H117 4.10 9.55 17.32; H118 5.24 10.09 16.14; O119 3.81 8.73 18.27; H120 3.40 8.01 17.71; H121 3.06 9.12 18.74", "the surface after the step": "O98 1.62 11.22 13.82; O105 4.70 11.32 14.07; Hf112 2.77 11.26 15.35; I114 3.70 13.77 16.12; I115 0.91 10.97 17.32; O116 3.58 9.49 15.65; H118 3.28 8.95 16.39"}, "notes_on_the_results": {"doubts": ["At the saddle none of the step's own bonds is clearly forming or breaking: each is either well beyond a bond's length or little changed by the unstable mode, in which I113 moves most. So it's either a very loose saddle or that of another motion on the way, such as a group's turning. Values that rest on it are this path's, and a better path may lie lower."]}, "run_times": ["search for the lowest product with the learned potential PET-MAD and D3(BJ), 2 runs (117 to 121 atoms): 358 to 421 s each on 16 vCPUs (AMD EPYC, Intel Xeon).", "first guesses at the step's saddles with the learned potential PET-MAD and D3(BJ), 2 runs (117 to 121 atoms): 251 to 521 s each on 16 vCPUs (AMD EPYC, Intel Xeon).", "relaxations with a learned potential, and not DFT, 3 runs (115 to 121 atoms): 35 to 41 s each on one shared H100.", "checks of the proposed structures with the learned potential PET-MAD and D3(BJ), 3 runs (117 to 121 atoms): 31 to 223 s each on 8 vCPUs (AMD EPYC, Intel Xeon).", "r²SCAN+rVV10 relaxation in our DFT code, with the learned potential PET-MAD choosing the steps, 15 runs (112 to 121 atoms): 25 to 148 s each on 16 vCPUs (AMD EPYC, AMD EPYC 9755, Intel Xeon).", "r²SCAN+rVV10 single point in our DFT code, with a search for lower electronic states, 19 runs (112 to 121 atoms): 40 to 212 s each on 16 vCPUs (AMD EPYC, AMD EPYC 9755, Intel Xeon, Intel Xeon 6975P-C).", "r²SCAN+rVV10 relaxation of a molecule in our DFT code, with the learned potential PET-MAD choosing the steps, 4 runs (2 to 5 atoms): 12 to 35 s each on 8 vCPUs (AMD EPYC, AMD EPYC 9755).", "r²SCAN+rVV10 single point of a molecule in our DFT code, with a search for lower electronic states, 4 runs (2 to 5 atoms): 15 to 43 s each on 8 vCPUs (AMD EPYC, AMD EPYC 9755).", "search for the step's paths with the learned potential PET-MAD and D3(BJ) (121 atoms): 6,012 s on 16 vCPUs (AMD EPYC).", "searches for saddles and their ends with a learned potential, and not DFT, 3 runs (121 atoms): 30 to 240 s each on one shared H100.", "turning groups about their bonds, with no energies: 2 s on 4 vCPUs (AMD EPYC).", "r²SCAN+rVV10 search for saddles and their ends in our DFT code, with the learned potential PET-MAD choosing the steps (121 atoms): 5,716 s on 16 vCPUs (Intel Xeon).", "rev-vdW-DF2 single point of a molecule in our DFT code, with a search for lower electronic states, 3 runs (2 to 3 atoms): 11 to 36 s each on 8 vCPUs (AMD EPYC, AMD EPYC 9755).", "RPBE single point of a molecule in our DFT code, with a search for lower electronic states, 3 runs (2 to 3 atoms): 6 to 13 s each on 8 vCPUs (AMD EPYC, AMD EPYC 9755).", "HSE06-D3(BJ) single point of a molecule in our DFT code, with a search for lower electronic states, 3 runs (2 to 3 atoms): 12 to 24 s each on 8 vCPUs (AMD EPYC, AMD EPYC 9755).", "ωB97M-V single point of a molecule in our DFT code, with a search for lower electronic states, 3 runs (2 to 3 atoms): 34 to 114 s each on 8 vCPUs (AMD EPYC, AMD EPYC 9755).", "rev-vdW-DF2 single point in our DFT code, with a search for lower electronic states (115 atoms): 57 s on 16 vCPUs (AMD EPYC).", "RPBE single point in our DFT code, with a search for lower electronic states (115 atoms): 47 s on 16 vCPUs (AMD EPYC).", "HSE06-D3(BJ) single point in our DFT code, with a search for lower electronic states (115 atoms): 14 s on one H200.", "ωB97M-V single point in our DFT code, with a search for lower electronic states (115 atoms): 32 s on one H200.", "rev-vdW-DF2 single points on 3 structures in our DFT code, with a search for lower electronic states (121 atoms): 305 s on 16 vCPUs (AMD EPYC 9755).", "RPBE single points on 3 structures in our DFT code, with a search for lower electronic states (121 atoms): 166 s on 16 vCPUs (AMD EPYC 9755).", "HSE06-D3(BJ) single points on 3 structures in our DFT code, with a search for lower electronic states (121 atoms): 578 s on 16 vCPUs (AMD EPYC).", "ωB97M-V single points on 3 structures in our DFT code, with a search for lower electronic states (121 atoms): 2,338 s on 16 vCPUs (AMD EPYC).", "r²SCAN+rVV10 force constants by finite differences in our DFT code, 4 runs (115 to 121 atoms): 530 to 2,309 s each on 16 vCPUs (AMD EPYC, Intel Xeon, Intel Xeon Platinum 8259CL).", "r²SCAN+rVV10 force constants by finite differences in our DFT code, 3 runs (2 to 3 atoms): 35 to 79 s each on 8 vCPUs (AMD EPYC, AMD EPYC 9755)."]}